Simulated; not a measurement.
{"formula": "V2Ni9Al", "space_group": "P4/mmm", "property": "plasma frequency and Fermi velocity", "method": {"name": "r²SCAN", "program": "The DFT code and BoltzTraP2 26.3.1", "known_error": "In our tests on 28 metals, its plasma frequencies missed the measured ones by 13% in the median and were mostly too high, most of all in the magnets Fe and FeSn, at 1.7 and 2.6 times the measured."}, "notes": ["The sums over the Fermi surface are at 300 K, without spin–orbit coupling. The plasma frequency is Drude's, unscreened. All electrons are taken to have one mean free path λ, which isn't calculated. Correlations that make electrons heavier are left out.", "These are the figures of the magnetic order that is given, and can change much with that order.", "The remaining notes are on the crystal's structure and ground state.", "r²SCAN can give a metal moments that are too large, or that the real one lacks, and can choose the wrong order."], "caution": "Some of these results are doubtful; see the notes after them.", "structure": {"cell": {"a": 3.518, "c": 10.571}, "sites": [["V", "2g", 0, 0, 0.3301], ["Ni", "1c", 0.5, 0.5, 0], ["Ni", "2e", 0, 0.5, 0.5], ["Ni", "2h", 0.5, 0.5, 0.3348], ["Ni", "4i", 0, 0.5, 0.17], ["Al", "1a", 0, 0, 0]], "relaxed_in": "r²SCAN", "starting_structure": "a calculated one from the Alexandria database"}, "values": {"plasma_frequency_eV": 2.13, "rms_fermi_velocity_1e5_m_per_s": 1.57, "resistivity_times_mean_free_path_1e-16_ohm_m2": 20.2, "lowest_plasma_frequency_eV": 1.5, "highest_plasma_frequency_eV": 2.38, "resistivity_times_mean_free_path_along_best_axis_1e-16_ohm_m2": 15.7, "resistivity_times_mean_free_path_along_worst_axis_1e-16_ohm_m2": 46.2}, "ground_state": {"method": "r²SCAN", "program": "dft", "energy_above_hull_meV_per_atom": 24, "magnetic_order": "antiferromagnetic", "kind_of_order_is_decided_in_this_method": false}, "notes_on_the_results": {"notes": ["The plasma frequency is 2.38 eV in the ab plane and 1.50 along c, with a root mean square of 2.13. On their own k-mesh, these sums have 0.77 states per eV and atom at the Fermi level.", "The resistivity times λ is 15.7 × 10⁻¹⁶ Ω m² in the ab plane and 46.2 along c, with a harmonic mean of 20.2.", "A check of the slopes at some points suggests that the interpolation makes the plasma frequency about 5% too low.", "The remaining notes are on the crystal's structure and ground state.", "The magnetic order is undecided, since the lowest states are too close to rank with confidence."]}, "run_times": {"this_property": ["r²SCAN single point with band energies, 94 runs (24 atoms, 400 k-points, spin-polarised): from 48 s (bands at 46 k-points) to 2.1 min (bands at 213 k-points) on 16 vCPUs (AMD EPYC), summing to 2.6 h.", "BoltzTraP2, band interpolation and Boltzmann transport, 5 runs (24 atoms, 32 bands): from 6 s (46 irreducible k-points) to 24 s (1,380 irreducible k-points) on 4 vCPUs (Intel Xeon), summing to 51 s.", "BoltzTraP2, band interpolation and Boltzmann transport, 2 runs (24 atoms, 32 bands): 1.7 min (3,738 irreducible k-points) and 15 min (10,820 irreducible k-points) on 32 vCPUs (AMD EPYC).", "Together these used 51 vCPU-hours."]}}